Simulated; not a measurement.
{"reaction": "InMeF2 → InMeF + F", "what": "Loss of F from difluoro(methyl)indium as a radical, in the gas", "ligands": {"Me": "methyl"}, "about": "Each species is calculated as one uncharged molecule in vacuum, in its lowest form found, whatever its form in a real solid, liquid or vapour. Molecules are chosen to fill series, and some have never been made.", "series": ["Loss of F from MMeF2 as a radical, in the gas", "Loss of X from InMeX2 as a radical, in the gas", "Loss of F from InF2Z as a radical, in the gas", "Loss of F from InFₙMe₃₋ₙ as a radical, in the gas"], "method": {"program": "The DFT code, in Gaussian basis sets, with all electrons and scalar relativity (X2C).", "structures": "Shapes, conformers and spins were searched with the learned potential OrbMol-v2. The lowest few of each spin were then relaxed in PBE0-D3(BJ), which also gave the harmonic vibrations. That used x2c-TZVPPall on C and H, and the energies' basis on other atoms.", "energies": "Single points on those structures, each with a search for lower electronic states, in x2c-TZVPPall (quadruple zeta from K on) with added diffuse functions, and with no counterpoise correction. Open shells are unrestricted, and so is a singlet where that lowers it. Each species has the spin that is lowest in ωB97M-V, which is the main method. ωB97M(2) is a double hybrid.", "CCSD(T)": "On restricted Hartree–Fock orbitals, in x2c-TZVPPall, plus MP2's change on going to x2c-QZVPPall with added diffuse functions. Hf to Hg instead have cc-pwCVTZ-PP and cc-pwCVQZ-PP, with core potentials. The valence is correlated, with any shells just under it, and the rest is frozen. It isn't extrapolated to a complete basis.", "thermal_terms": "An ideal gas at 1 bar, of rigid rotors with PBE0-D3(BJ)'s unscaled harmonic vibrations. The entropy of modes under about 100 cm⁻¹ is damped by Grimme's formula. Only one conformer counts, so entropies and free energies of floppy molecules are rough. All the methods share these terms, and the spin–orbit shift.", "charges_and_bond_orders": "Intrinsic charges and spin populations come from the DFT code's own form of intrinsic atomic orbitals, and bond orders are Wiberg–Mayer indices in similar orbitals.", "spin_orbit_coupling": "Its shift is that of self-consistent two-component PBE0, in a triple-zeta basis with spin–orbit core potentials on heavy atoms. A light degenerate radical has its first-order lowering instead, and a free F, Cl or Br atom has its hydride's shift plus that lowering (an atom's from the DFT code's built-in PBE atom)."}, "check_against_measurements": "This reaction counts as unchecked, as the check had too few cases like it. On 36 measured main-group bond enthalpies (nearly all to H, halogens or alkyls, and none of them to Ga or In), ωB97M-V is off by a mean of 10 kJ/mol (3.1%), and passes the marks that were set beforehand.", "check_of_the_search": "Of 139 random reactions that were searched again, with 2.5 times the effort and other random starts, 0 of 263 species and 2 of 32 saddles came out over 4 kJ/mol lower. The largest fall in a barrier was 41 kJ/mol (13%). The reaction enthalpies moved by a mean of 0.1 kJ/mol (0.04%). That leaves out 1 whose repeat hadn't ended.", "products_less_reactants": {"enthalpy_at_298_K_kJ_per_mol": {"ωB97M-V": 467.8, "PBE0-D3(BJ)": 450.3, "r²SCAN-D4": 458.2, "ωB97M(2)": 466.1, "CCSD(T)": 463.3}, "agreement": "The 5 values agree on its sign. They span 17 kJ/mol, or 4% of ωB97M-V's.", "its_parts_kJ_per_mol": {"ωB97M-V electronic energy": 474.9, "spin–orbit shift": -1.8, "PBE0-D3(BJ) zero-point energy": -8.4, "heating to 298 K": 3.1}, "PBE0-D3(BJ)_entropy_at_298_K_J_per_mol_K": 140, "ωB97M-V_Gibbs_energy_at_1_bar_kJ_per_mol": {"298 K": 426, "500 K": 397, "700 K": 368}, "D3(BJ)_dispersion's_part_of_PBE0's_value_kJ_per_mol": 0.9}, "the_broken_bond_in_PBE0-D3(BJ)": {"ligand": "F", "distances_Å": {"In–F": 1.944}, "bond_order": 0.63, "relaxed_force_constant_N_per_m": 327, "ligand's_intrinsic_charge_e": -0.61, "ligand's_Bader_charge_e": -0.73, "electronic_energy_to_part_the_unrelaxed_fragments_kJ_per_mol": 468, "their_relaxation_afterwards_kJ_per_mol": {"the rest": -12, "the ligand": 0}}, "ceilings_on_the_rate": {"method": "A rough ceiling, as no path was searched: the equilibrium constant, times the rate at which the two products would rejoin if every collision of hard spheres 5 Å across did so, and at most kT/h. A barrier to rejoining, a change of spin or the need to line up makes the real rate lower, perhaps by powers of ten. It's the forward rate alone, in the high-pressure limit, so a small molecule at a reactor's pressure can be far slower, and a surface far faster. The rates aren't checked against measurements, and an error of 10 kJ/mol changes one 8-fold at 300 °C. The methods share their entropies, whose error can be tenfold too, and isn't in the spread.", "200 °C": {"log10_of_the_rate_per_s": {"ωB97M-V": -34.3, "PBE0-D3(BJ)": -32.3, "r²SCAN-D4": -33.2, "ωB97M(2)": -34.1, "CCSD(T)": -33.8}, "spread_across_methods_in_powers_of_ten": 1.9, "in_ωB97M-V": {"set_by": "the products' parting", "ΔH_kJ_per_mol": 468, "log10_of_the_prefactor_of_exp(−ΔH/RT)_per_s": 17.4}}, "300 °C": {"log10_of_the_rate_per_s": {"ωB97M-V": -25.3, "PBE0-D3(BJ)": -23.7, "r²SCAN-D4": -24.4, "ωB97M(2)": -25.1, "CCSD(T)": -24.9}, "spread_across_methods_in_powers_of_ten": 1.6, "in_ωB97M-V": {"set_by": "the products' parting", "ΔH_kJ_per_mol": 469, "log10_of_the_prefactor_of_exp(−ΔH/RT)_per_s": 17.4}}, "400 °C": {"log10_of_the_rate_per_s": {"ωB97M-V": -18.9, "PBE0-D3(BJ)": -17.6, "r²SCAN-D4": -18.2, "ωB97M(2)": -18.8, "CCSD(T)": -18.6}, "spread_across_methods_in_powers_of_ten": 1.4, "in_ωB97M-V": {"set_by": "the products' parting", "ΔH_kJ_per_mol": 469, "log10_of_the_prefactor_of_exp(−ΔH/RT)_per_s": 17.4}}}, "species": [{"species": "InMeF2", "name": "difluoro(methyl)indium", "formula": "CH3F2In", "spin": "singlet", "starts_relaxed": {"by the learned potential": 24, "by DFT, until clearly higher": 3}, "in_PBE0-D3(BJ)": {"bonds_to_the_centre": [{"ligand": "Me", "count": 1, "distances_Å": {"In–C": 2.118}, "bond_order": 0.91, "relaxed_force_constant_N_per_m": 208, "ligand's_intrinsic_charge_e": -0.23}, {"ligand": "F", "count": 2, "distances_Å": {"In–F": 1.944}, "bond_order": 0.63, "relaxed_force_constant_N_per_m": 327, "ligand's_intrinsic_charge_e": -0.61}], "angles_degrees": {"C–In–F": [127], "F–In–F": [106]}, "centre's_charge_e": {"intrinsic": 1.45, "Bader": 1.71}, "dipole_moment_D": 4.66, "highest_filled_level_eV": -9.25, "orbital_gap_eV": 7.45, "zero_point_energy_kJ_per_mol": 102.7, "entropy_at_298_K_J_per_mol_K": 341, "strongest_harmonic_infrared_bands_[cm⁻¹,km/mol]": [[150, 27], [587, 109], [604, 82], [748, 33], [768, 35]], "atoms_Å": "In 0.000 0.000 0.000; C -1.110 -0.976 -1.516; H -1.748 -0.243 -2.006; H -0.420 -1.398 -2.244; H -1.718 -1.759 -1.070; F 1.516 1.191 -0.247; F -0.294 -0.115 1.918"}}, {"species": "InMeF", "name": "fluoro(methyl)indium", "formula": "CH3FIn", "spin": "doublet", "⟨S²⟩_in_ωB97M-V": 0.759, "starts_relaxed": {"by the learned potential": 24, "by DFT, until clearly higher": 3}, "in_PBE0-D3(BJ)": {"bonds_to_the_centre": [{"ligand": "Me", "count": 1, "distances_Å": {"In–C": 2.221}, "bond_order": 0.87, "relaxed_force_constant_N_per_m": 115, "ligand's_intrinsic_charge_e": -0.22}, {"ligand": "F", "count": 1, "distances_Å": {"In–F": 1.982}, "bond_order": 0.63, "relaxed_force_constant_N_per_m": 277, "ligand's_intrinsic_charge_e": -0.63}], "angles_degrees": {"C–In–F": [110]}, "centre's_charge_e": {"intrinsic": 0.85, "Bader": 1.01}, "centre's_intrinsic_spin_population": 0.62, "dipole_moment_D": 3.48, "highest_filled_level_eV": -6.08, "orbital_gap_eV": 2.87, "zero_point_energy_kJ_per_mol": 94.2, "entropy_at_298_K_J_per_mol_K": 323, "strongest_harmonic_infrared_bands_[cm⁻¹,km/mol]": [[111, 7], [538, 109], [675, 17], [1082, 13], [1425, 4]], "atoms_Å": "In 0.000 0.000 0.000; C 1.255 1.820 0.211; H 1.292 2.287 -0.772; H 0.821 2.488 0.949; H 2.236 1.454 0.511; F 1.095 -1.508 -0.675"}}, {"species": "F", "name": "fluorine atom", "formula": "F", "smiles": "[F]", "spin": "doublet", "⟨S²⟩_in_ωB97M-V": 0.752}], "run_times": ["search over shapes, conformers and spins, with the learned potential OrbMol-v2, 2 runs (6 to 7 atoms): 21 to 22 s each on 4 vCPUs (AMD EPYC).", "PBE0-D3(BJ) relaxations and vibrations, in the DFT code, 3 runs (1 to 7 atoms): 4 to 193 s each on 4 vCPUs (AMD EPYC).", "single points in four functionals, with PBE0's charges and bond orders, in the DFT code, 3 runs (1 to 7 atoms): 3 to 54 s each on 4 vCPUs (AMD EPYC).", "PBE0 single points without and with spin–orbit coupling, in the DFT code, 3 runs (2 to 7 atoms): 3 to 26 s each on 4 vCPUs (AMD EPYC).", "CCSD(T) in a triple-zeta basis, and MP2 in a quadruple-zeta one, in the DFT code, 2 runs (6 to 7 atoms): 30 to 43 s each on 8 vCPUs (AMD EPYC).", "CCSD(T) in a triple-zeta basis, and MP2 in a quadruple-zeta one, in the DFT code (1 atoms): 4 s on 4 vCPUs (AMD EPYC).", "PBE0-D3(BJ) single points of the two unrelaxed fragments, in the DFT code (6 atoms): 9 s on 4 vCPUs (AMD EPYC)."]}